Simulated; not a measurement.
{"material": "Cmcm BaPd(010) on I4/mcm Co₂B(110)", "family": "joints between two conductors", "design": {"substrate": "Co2B", "film": "BaPd", "fit": 1}, "method": "One abrupt interface between two stoichiometric slabs in vacuum, at 0 K, with the film strained to the substrate. Indices are on the axes of each space group's standard setting. Each crystal was relaxed beforehand in r²SCAN+rVV10 in VASP. The learned potential PET-MAD ranked its faces and endings, and with D3 chose the arrangement, and but for magnetic metals and some other magnets set the film's thinning and inner displacements and each slab's far face, which DFT holds as they are. r²SCAN+rVV10 in our DFT code (PAW, 480 eV, dipole correction) relaxed up to 6 Å on each side of the interface, and the same atoms of each slab alone, for up to three pairs of endings. The values are those of the pair with the highest work of separation less the cost of its two cuts, which is the potential's less what the bare slabs gain in DFT.", "check_against_measurements": {"summary": "The works were compared with published values for 30 pairs. The 6 pairs of solid elements, whose values rest on estimated surface energies, were 0.27 J/m² off (root mean square), but the 24 of a metal on a carbide, nitride or boride, mostly measured as liquid drops and then raised by 28% (the median by which the solid metals' calculated surface energies exceed their liquids' measured surface tensions), were 1.3 J/m² too high on average, and their differences hardly beat predicting none (1.15 against 1.26 J/m²). The work functions of 41 faces, nearly all of elements, were 0.31 eV off, and 0.11 eV too low on average. Works between other compounds, and the distance, are unchecked. About a fifth of the library was added after this comparison: most of its magnets, ordered alloys and semimetals, every crystal of over 24 atoms, and those with Pr, Nd or a noble gas.", "properties": {"work of separation": {"bar": "missed, with an error in a change of 1.18 J/m², against a bar of 0.45 and 1.44 for predicting no change", "least_change_taken_as_resolved": "1.45 J/m²"}, "contact potential": {"bar": "missed, with an error in a change of 0.41 eV, against a bar of 0.30 and 0.82 for predicting no change", "least_change_taken_as_resolved": "0.45 eV"}}}, "warnings": ["Nothing tests how far the two crystals would react in time, or whether this interface could be grown. Other faces, endings or oxygen contents can give very different values."], "caution": "Some of these results are doubtful; see the notes after them.", "substrate": {"formula": "Co2B", "space_group": "I4/mcm", "lattice_lengths_A": [4.914, 4.914, 4.244], "face": "(110)", "cells_in_the_ending": 1, "outer_planes_before_relaxing": "Co₂, Co at 1.2 Å, B₂ at 1.7 Å, Co at 2.3 Å", "on_the_relaxed_bare_face": "each element's outermost atom lies at a depth of 0.0 Å for Co and 1.7 Å for B", "bare_work_function_eV": 4.82}, "film": {"formula": "BaPd", "space_group": "Cmcm", "lattice_lengths_A": [4.395, 11.812, 4.611], "face": "(010)", "cells_in_the_ending": 1, "outer_planes_before_relaxing": "Ba, Pd at 0.8 Å, Pd at 2.5 Å", "on_the_relaxed_bare_face": "each element's outermost atom lies at a depth of 0.0 Å for Ba and 1.0 Å for Pd", "note": "The lattice lengths are the unstrained crystal's, and the bare levels the strained film's.", "bare_work_function_eV": 2.11}, "fit": "3 cells of BaPd(010) on 4 of Co₂B(110), with [100] along [001], in 59.0 Å² and 120 atoms; the film is strained by +0.5% and −3.4% in the plane and +2.0% along its normal", "values": {"work_of_separation_J_per_m2": 1.88, "shortest_distance_across_A": 2.48, "contact_potential_eV": -2.7}, "standard_errors": {}, "definitions": {"work_of_separation_J_per_m2": "The energy to part the interface into two relaxed slabs, with the film still strained.", "shortest_distance_across_A": "The shortest distance between an atom of the substrate and one of the film.", "contact_potential_eV": "The film's work function less the substrate's, on the bare faces that join."}, "search": ["the learned potential PET-MAD, with D3's dispersion, relaxed 32 placings of 2 pairs of endings, and has a work of separation of 2.06 J/m² for this one", "Co₂B ends, before relaxing and in one cell of its face, in Co₂, Co at 1.2 Å, B₂ at 1.7 Å, Co at 2.3 Å", "BaPd ends, before relaxing and in one cell of its face, in Ba, Pd at 0.8 Å, Pd at 2.5 Å", "the potential has no spin, and was given Ni in place of Co", "in the search, ferromagnetic Co₂B kept its bulk's structure throughout"], "other_endings": ["in the same DFT with Co₂B ending in Co, B₂ at 0.6 Å, Co at 1.1 Å, Co₂ at 2.3 Å, which ranks 0.55 J/m² behind: contact potential −2.27 eV and work of separation 1.41 J/m², with a bare work function of 4.38 eV for Co₂B and Ba–Co nearest across (its joined cell's furthest atom, of Ba, moved 0.30 Å)"], "bonding": "shortest distance across 2.48 Å (Pd–Co, the film's atom first); contacts within 1.17 times their covalent radii and 0.7 Å of both atoms' shortest: Pd–Co 15.3 per nm² at 2.48–2.80 Å, Ba–Co 17.0 per nm² at 2.87–3.61 Å", "structure": {"cell_A": [[2.212, 3.622, 0.0], [-11.862, 7.243, 0.0], [0.0, 0.0, 38.4]], "symbols": "Co B B Co Co Co Co B B Co Co Co Co B B Co Co Co Co B B Co Co Co Co B B Co Co Co Co B B Co Co Co Co B B Co Co Co Co B B Co Co Co Co B B Co Co Co Co B B Co Co Co Co B B Co Co Co Co B B Co Co Co Co B B Co Co Co Co B B Co Co Co Co B B Co Co Co Co B B Co Co Co Ba Pd Pd Ba Ba Pd Pd Ba Ba Pd Pd Ba Ba Pd Pd Ba Ba Pd Pd Ba Ba Pd Pd Ba", "substrate_atoms": 96, "positions_from_the_learned_potential_A": [[-6.31, 6.34, 7.1], [-4.27, 6.34, 7.67], [-5.38, 4.53, 7.67], [-3.34, 4.53, 8.24], [-7.31, 6.95, 9.41], [-5.31, 5.73, 9.41], [-3.34, 4.53, 10.58], [-5.38, 4.53, 11.15], [-4.27, 6.34, 11.15], [-6.31, 6.34, 11.71], [-4.34, 5.14, 12.88], [-2.34, 3.92, 12.88], [-6.31, 6.34, 14.05], [-4.27, 6.34, 14.62], [-5.38, 4.53, 14.62], [-3.34, 4.53, 15.19], [-7.31, 6.95, 16.36], [-5.31, 5.73, 16.36], [-3.34, 4.53, 17.53], [-5.38, 4.53, 18.09], [-4.27, 6.34, 18.09], [-6.31, 6.34, 18.66], [-4.34, 5.14, 19.83], [-2.34, 3.92, 19.83], [-8.17, 9.96, 7.1], [-8.34, 6.34, 7.67], [-7.24, 8.15, 7.67], [-7.41, 4.53, 8.24], [-9.17, 10.57, 9.41], [-7.17, 9.35, 9.41], [-5.2, 8.15, 10.58], [-7.24, 8.15, 11.15], [-8.34, 6.34, 11.15], [-10.38, 6.34, 11.71], [-6.2, 8.76, 12.88], [-4.2, 7.54, 12.88], [-8.17, 9.96, 14.05], [-8.34, 6.34, 14.62], [-7.24, 8.15, 14.62], [-7.41, 4.53, 15.19], [-9.17, 10.57, 16.36], [-7.17, 9.35, 16.36], [-5.2, 8.15, 17.53], [-7.24, 8.15, 18.09], [-8.34, 6.34, 18.09], [-10.38, 6.34, 18.66], [-8.41, 5.14, 19.83], [-4.2, 7.54, 19.83], [-0.38, 2.72, 7.1], [1.66, 2.72, 7.67], [0.55, 0.91, 7.67], [-9.27, 8.15, 8.24], [-1.38, 3.33, 9.41], [0.62, 2.11, 9.41], [-9.27, 8.15, 10.58], [0.55, 0.91, 11.15], [1.66, 2.72, 11.15], [-0.38, 2.72, 11.71], [-10.27, 8.76, 12.88], [-8.27, 7.54, 12.88], [-0.38, 2.72, 14.05], [1.66, 2.72, 14.62], [0.55, 0.91, 14.62], [-9.27, 8.15, 15.19], [-1.38, 3.33, 16.36], [0.62, 2.11, 16.36], [-9.27, 8.15, 17.53], [0.55, 0.91, 18.09], [1.66, 2.72, 18.09], [-0.38, 2.72, 18.66], [-10.27, 8.76, 19.83], [-8.27, 7.54, 19.83], [-2.24, 6.34, 7.1], [-2.41, 2.72, 7.67], [-1.31, 4.53, 7.67], [-1.48, 0.91, 8.24], [-3.24, 6.95, 9.41], [-1.24, 5.73, 9.41], [0.73, 4.53, 10.58], [-1.31, 4.53, 11.15], [-2.41, 2.72, 11.15], [-4.45, 2.72, 11.71], [-0.27, 5.14, 12.88], [-0.48, 0.3, 12.88], [-2.24, 6.34, 14.05], [-2.41, 2.72, 14.62], [-1.31, 4.53, 14.62], [-1.48, 0.91, 15.19], [-3.24, 6.95, 16.36], [-1.24, 5.73, 16.36], [0.73, 4.53, 17.53], [-1.31, 4.53, 18.09], [-2.41, 2.72, 18.09], [-4.45, 2.72, 18.66], [-0.27, 5.14, 19.83], [-0.48, 0.3, 19.83], [-2.47, 3.74, 31.3], [0.61, 4.34, 30.31], [-1.36, 5.56, 28.77], [-0.5, 2.53, 27.92], [-1.34, 5.53, 25.37], [-0.51, 2.51, 24.6], [-2.35, 3.66, 22.64], [0.56, 4.26, 22.25], [-10.38, 8.57, 31.3], [-7.29, 9.17, 30.31], [-9.27, 10.39, 28.77], [-8.4, 7.36, 27.92], [-9.3, 10.39, 25.36], [-8.55, 7.47, 24.58], [-10.52, 8.64, 22.62], [-7.61, 9.45, 22.07], [-6.42, 6.16, 31.3], [-3.34, 6.76, 30.31], [-5.31, 7.97, 28.77], [-4.45, 4.95, 27.92], [-5.31, 7.97, 24.9], [-4.28, 4.87, 24.58], [-6.32, 6.31, 21.19], [-2.96, 6.6, 22.07]], "relaxed_positions_A": [[-6.31, 6.34, 7.1], [-4.27, 6.34, 7.67], [-5.38, 4.53, 7.67], [-3.34, 4.53, 8.24], [-7.31, 6.95, 9.41], [-5.31, 5.73, 9.41], [-3.34, 4.53, 10.58], [-5.38, 4.53, 11.15], [-4.27, 6.34, 11.15], [-6.31, 6.34, 11.71], [-4.34, 5.14, 12.88], [-2.34, 3.92, 12.88], [-6.31, 6.34, 14.05], [-4.27, 6.34, 14.62], [-5.38, 4.53, 14.62], [-3.34, 4.52, 15.18], [-7.31, 6.95, 16.35], [-5.31, 5.72, 16.35], [-3.34, 4.52, 17.5], [-5.36, 4.49, 18.04], [-4.24, 6.32, 18.05], [-6.31, 6.33, 18.65], [-4.37, 5.13, 19.72], [-2.35, 3.91, 20.0], [-8.17, 9.96, 7.1], [-8.34, 6.34, 7.67], [-7.24, 8.15, 7.67], [-7.41, 4.53, 8.24], [-9.17, 10.57, 9.41], [-7.17, 9.35, 9.41], [-5.2, 8.15, 10.58], [-7.24, 8.15, 11.15], [-8.34, 6.34, 11.15], [-10.38, 6.34, 11.71], [-6.2, 8.76, 12.88], [-4.2, 7.54, 12.88], [-8.17, 9.96, 14.05], [-8.34, 6.34, 14.62], [-7.24, 8.15, 14.62], [-7.41, 4.53, 15.18], [-9.18, 10.57, 16.39], [-7.18, 9.35, 16.34], [-5.21, 8.14, 17.49], [-7.27, 8.17, 18.04], [-8.38, 6.34, 18.04], [-10.39, 6.33, 18.71], [-8.38, 5.1, 19.72], [-4.25, 7.55, 19.71], [-0.38, 2.72, 7.1], [1.66, 2.72, 7.67], [0.55, 0.91, 7.67], [-9.27, 8.15, 8.24], [-1.38, 3.33, 9.41], [0.62, 2.11, 9.41], [-9.27, 8.15, 10.58], [0.55, 0.91, 11.15], [1.66, 2.72, 11.15], [-0.38, 2.72, 11.71], [-10.27, 8.76, 12.88], [-8.27, 7.54, 12.88], [-0.38, 2.72, 14.05], [1.66, 2.72, 14.62], [0.55, 0.91, 14.62], [-9.28, 8.15, 15.17], [-1.38, 3.33, 16.36], [0.62, 2.1, 16.36], [-9.29, 8.15, 17.5], [0.61, 0.96, 18.11], [1.63, 2.64, 18.11], [-0.38, 2.71, 18.88], [-10.28, 8.75, 20.0], [-8.27, 7.51, 19.72], [-2.24, 6.34, 7.1], [-2.41, 2.72, 7.67], [-1.31, 4.53, 7.67], [-1.48, 0.91, 8.24], [-3.24, 6.95, 9.41], [-1.24, 5.73, 9.41], [0.73, 4.53, 10.58], [-1.31, 4.53, 11.15], [-2.41, 2.72, 11.15], [-4.45, 2.72, 11.71], [-0.27, 5.14, 12.88], [-0.48, 0.3, 12.88], [-2.24, 6.34, 14.05], [-2.41, 2.72, 14.62], [-1.31, 4.53, 14.62], [-1.48, 0.91, 15.19], [-3.23, 6.94, 16.34], [-1.23, 5.72, 16.39], [0.73, 4.52, 17.55], [-1.36, 4.47, 18.11], [-2.39, 2.79, 18.1], [-4.45, 2.71, 18.71], [-0.31, 5.17, 19.7], [-0.44, 0.28, 19.7], [-2.46, 3.75, 31.42], [0.62, 4.35, 30.43], [-1.35, 5.56, 28.9], [-0.49, 2.54, 28.05], [-1.33, 5.55, 25.47], [-0.49, 2.54, 24.66], [-2.37, 3.72, 22.74], [0.6, 4.33, 22.28], [-10.37, 8.58, 31.42], [-7.29, 9.18, 30.43], [-9.26, 10.39, 28.9], [-8.4, 7.37, 28.05], [-9.29, 10.41, 25.47], [-8.52, 7.47, 24.7], [-10.44, 8.65, 22.74], [-7.51, 9.4, 22.21], [-6.42, 6.16, 31.42], [-3.33, 6.76, 30.43], [-5.31, 7.98, 28.9], [-4.44, 4.95, 28.05], [-5.31, 7.97, 25.19], [-4.3, 4.89, 24.7], [-6.33, 6.31, 21.13], [-3.04, 6.67, 22.21]], "largest_force_eV_per_A": 0.061}, "notes_on_the_results": {"warnings": ["The joined cell has rearranged, moving an atom of Pd in BaPd by 1.8 Å, and another search could end elsewhere.", "The crystals have begun to react or mix, and the values include that. These atoms have lost at least half of their shortest bonds to their own crystal, and are bonded to the other: 1 Pd of BaPd (from Ba to Co)."]}, "run_times": ["structure search with the learned potential PET-MAD and D3 (120 atoms): 237 s on 16 vCPUs (AMD EPYC).", "r²SCAN+rVV10 relaxation of a slab in our DFT code, 5 runs (96 to 120 atoms): 894 to 3,765 s each on 16 vCPUs (AMD EPYC, Intel Xeon).", "r²SCAN+rVV10 single point of a slab in our DFT code, 3 runs (96 to 120 atoms): 574 to 2,829 s each on 16 vCPUs (Intel Xeon).", "r²SCAN+rVV10 relaxation of a slab in our DFT code (24 atoms): 52 s on 16 vCPUs (Intel Xeon).", "r²SCAN+rVV10 single point of a slab in our DFT code, 2 runs (24 to 120 atoms): 139 to 22,059 s each on 16 vCPUs (Intel Xeon)."]}